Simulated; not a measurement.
{"step": "H in the O vacancy + H on a nearby anion → the vacancy + H₂, in a cell of charge +2", "site": "a vacancy of O", "place": "3.2 Å into the amorphous InGaZnO₄ from interface 1, amorphous InGaZnO₄ under amorphous SiO₂", "stack": "amorphous SiO₂ on amorphous InGaZnO₄ (model 2)", "series": ["the reactions of one O vacancy (at O131, a vacancy of O) in a stack of amorphous SiO₂ on amorphous InGaZnO₄ (model 2), by the reagent", "the step H in the O vacancy + H on a nearby anion → the vacancy + H₂, in a cell of charge +2, at the O vacancy of amorphous InGaZnO₄ in a stack of amorphous SiO₂ on amorphous InGaZnO₄ (model 2), by its depth at interface 1, amorphous InGaZnO₄ under amorphous SiO₂"], "model": "The clean cell has 245 atoms and is 11.0 × 11.0 Å in the plane. It repeats 14 Å of amorphous InGaZnO₄ and 13 Å of amorphous SiO₂, with no vacuum. The periodic stack has 14 Å of amorphous InGaZnO₄ and 13 Å of amorphous SiO₂, with two abrupt interfaces and no hydrogen. Both glasses were melted and quenched together, with walls to keep their cations from mixing, on the learned potential NEP89, and then annealed on the learned potential PET-MAD, while a restraint kept the layers from polarising along the normal. This one was chosen from 8 that r²SCAN relaxed, by their energies, gaps, built-in fields and odd coordinations. r²SCAN aged it by keeping whichever of 280 local disturbances lowered it, and relaxed its atoms and its period at a fixed area. It is one model of many possible local structures.", "method": "Plane-wave PAW DFT in our DFT code, with waves that fade out about a cutoff of 510 eV and end at 561, the one k-point (¼, ¼, ¼) and 0.01 eV of Gaussian smearing. A model of springs sketched routes for this step, with its possible partners and the sides from which they meet. A learned potential followed those, and proposed 4 routes. The meta-GGA r²SCAN took a single point at each one's top, and relaxed the ends of each, with all atoms free in a fixed lattice. It ran a climbing-image nudged elastic band of five inner images on 3 of them, and the one with about the lowest top is given, with a preference for the named bonds and for low ends. The screened hybrid HSE06 then relaxed that route's ends and band again. The values in the double range-separated hybrid HISS are single points on HSE06's structures. A charge's periodic images are removed by this study's own solution of Komsa and Pasquarello's model for layered dielectrics. A band edge is the bulk's in the same functional, lined up by the potential in its layer. Every functional's start, top and end were solved with a search for lower electronic states. This is one step at one site of one model, and another mechanism can be lower. The energies have no vibrations, tunnelling or temperature.", "known_errors": "Against 10 measured activation energies of H₂'s reaction with dangling bonds and of the H's loss, with zero-point terms, HSE06 was 0.35 eV off on average (16% of their size). That missed our marks, but beat predicting no change between like cases. The others' mean misses were: HISS 0.36 eV (17%), r²SCAN 0.39 eV (18%). At the Si and Ge of a channel, its barriers counted from H₂ in the gas were on average 0.33 eV too low (21%), and its energies to free an H atom 0.48 eV too high (18%). Some of the measured barriers count from H₂ dissolved in the oxide, which could move that first error by 0.1 eV (6%) either way. Those are all in Si, SiGe, SiC or SiO₂, and no other material's, passivant's or step's energy was checked. In 162 cases drawn at random, a wider search from another seed found a top over 0.1 eV lower in r²SCAN for 11, by up to 1.05 eV (65% of its barrier). In 124 cases, VASP's r²SCAN barrier on the same structures differed by 0.01 eV on average (0.9%).", "notes": ["In HSE06 an atom over 5 Å away moves by over 0.4 Å between the ends, so the energies may include a change in the stack itself.", "In r²SCAN another route's end, with the products placed otherwise, lies 0.58 eV under this one's, so the barrier from there is that much higher.", "The two paths differ in whether Ga8–O238, Ga11–O212, Ga15–O191, In29–O98, In37–O139, Zn45–O63, Zn48–O107, Zn53–O73, Zn60–O66, In36–O192, Ga20–O212, In27–O63, In29–O75, In32–O222, In32–O224, Zn53–O92, Zn53–O139, Zn59–O111, In29–O224, In34–O192 and Zn56–O186 change, so some of the functionals' spread may come from that.", "HSE06's end relaxed to another structure than r²SCAN's, with an atom over 0.7 Å away, so their reaction energies and the barriers from there can't be compared."], "conventions": "The reaction energy is the end's less the start's. Each is this route's own local minimum, with the reactants or the products side by side, and their lowest form can lie well under it. Atoms keep their numbers in the clean stack, but for added ones and the site's own H, which follow those, and z runs across the layers. Each near atom is given in one periodic image, so a bond may cross the cell's edge. An IAO charge is an atom's charge in our DFT code's intrinsic atomic orbitals. This thin cell's gap is wider than the bulk's, so it can hold a carrier on atoms that it would leave in a thick layer.", "bonds_in_HSE06": {"broken": ["Ga6–O224", "Ga8–O238", "Ga11–O212", "Ga15–O191", "Ga20–H246", "In29–O98", "In32–O96", "In37–O139", "Zn45–O63", "Zn48–O107", "Zn53–O73", "Zn56–H246", "Zn60–O66", "O113–H247"], "formed": ["Ga6–O113", "Ga20–O212", "In27–O63", "In29–O75", "In32–O222", "In32–O224", "In38–O96", "Zn53–O92", "Zn53–O139", "Zn59–O111", "H246–H247"]}, "barrier_eV": {"HSE06": 1.38, "HISS": 1.52, "r²SCAN": 1.99}, "reverse_barrier_eV": {"HSE06": 0.07, "HISS": 0.07, "r²SCAN": 0.18}, "reaction_energy_eV": {"HSE06": 1.32, "HISS": 1.45, "r²SCAN": 1.81}, "agreement_of_the_functionals": "The hybrids' path and the others' join different structures, so their values can't be compared.", "paths": {"HSE06": {"distance_along_it_angstrom": [0.0, 1.86, 3.49, 5.2, 6.47, 8.07, 9.14], "uncorrected_energy_eV": [0.0, 0.12, 0.16, 0.71, 1.31, 1.42, 1.35], "lengths_angstrom": {"Ga6–O113": [3.24, 3.14, 3.11, 3.1, 3.05, 1.99, 1.89], "Ga6–O224": [1.88, 1.87, 1.88, 1.88, 1.9, 2.37, 3.01], "Ga6–H246": [3.98, 3.91, 3.75, 3.5, 3.35, 2.94, 2.67], "Ga8–O238": [2.07, 2.25, 2.69, 2.78, 2.88, 2.92, 2.96], "Ga11–O212": [1.91, 1.95, 2.01, 3.19, 3.2, 3.17, 3.18], "Ga15–O191": [2.17, 2.15, 2.18, 2.57, 2.53, 2.5, 2.57], "Ga20–O212": [3.61, 3.56, 3.57, 1.95, 1.92, 1.92, 1.92], "Ga20–H246": [1.64, 1.64, 1.67, 2.93, 3.22, 2.98, 2.95], "In27–O63": [2.83, 2.65, 2.46, 2.44, 2.41, 2.37, 2.36], "In29–O75": [3.56, 2.58, 2.34, 2.23, 2.21, 2.21, 2.24], "In29–O98": [2.42, 3.46, 3.74, 3.7, 3.72, 3.77, 3.88], "In32–O96": [2.19, 3.48, 3.77, 3.77, 3.87, 4.08, 4.2], "In32–O222": [3.21, 2.54, 2.35, 2.33, 2.28, 2.3, 2.24], "In32–O224": [3.97, 3.58, 3.47, 3.42, 3.35, 2.81, 2.47], "In37–O139": [2.45, 2.46, 2.72, 2.71, 2.73, 2.75, 2.77], "In38–O96": [3.2, 2.25, 2.21, 2.21, 2.19, 2.19, 2.19], "Zn45–O63": [2.23, 2.36, 2.49, 2.42, 2.51, 2.61, 2.61], "Zn48–O107": [1.99, 2.09, 2.17, 2.2, 2.27, 2.34, 2.39], "Zn53–O73": [2.24, 2.24, 3.26, 3.25, 3.3, 3.28, 3.26], "Zn53–O92": [2.94, 2.96, 2.22, 2.22, 2.22, 2.22, 2.22], "Zn53–O139": [2.83, 2.78, 2.3, 2.31, 2.3, 2.28, 2.27], "Zn56–H246": [1.94, 1.87, 1.79, 1.59, 1.91, 2.15, 2.33], "Zn59–O111": [3.54, 3.49, 3.16, 2.48, 2.27, 2.25, 2.21], "Zn60–O66": [2.24, 2.37, 2.59, 2.64, 2.69, 2.8, 2.89], "O113–H247": [0.96, 0.96, 0.96, 0.98, 1.7, 2.14, 2.26], "H246–H247": [2.43, 2.43, 2.32, 1.78, 0.8, 0.76, 0.75]}}, "r²SCAN": {"distance_along_it_angstrom": [0.0, 0.91, 1.85, 2.7, 3.65, 4.54, 5.95], "uncorrected_energy_eV": [0.0, 0.16, 0.71, 1.88, 1.93, 1.85, 1.75], "lengths_angstrom": {"Ga6–O113": [3.22, 3.17, 3.12, 3.04, 2.45, 1.95, 1.88], "Ga6–O224": [1.89, 1.89, 1.9, 1.92, 2.03, 2.49, 3.46], "Ga6–H246": [3.96, 3.92, 3.66, 3.48, 3.41, 3.19, 2.75], "Ga20–H246": [1.64, 1.65, 2.17, 2.76, 2.67, 2.74, 2.73], "In29–O224": [3.25, 3.22, 3.22, 3.22, 3.36, 3.16, 2.33], "In32–O96": [2.21, 2.9, 3.2, 3.23, 3.37, 3.43, 3.56], "In34–O192": [2.72, 2.66, 2.84, 2.88, 2.73, 2.41, 2.38], "In36–O192": [2.49, 2.57, 2.49, 2.42, 2.56, 2.91, 2.87], "In38–O96": [3.14, 2.43, 2.31, 2.3, 2.28, 2.27, 2.24], "Zn56–O186": [2.74, 2.72, 2.92, 2.63, 2.32, 2.26, 2.22], "Zn56–H246": [1.9, 1.89, 1.71, 2.02, 2.44, 2.56, 3.02], "O113–H247": [0.97, 0.97, 0.98, 1.66, 2.07, 2.22, 2.46], "H246–H247": [2.41, 2.38, 1.73, 0.82, 0.76, 0.76, 0.75]}}}, "hydrogen's_vibrations_in_r²SCAN": {"moving_atoms_with_all_others_held": ["H246", "H247"], "harmonic_modes_per_cm": {"start": [670, 692, 856, 864, 1540, 3604], "top": [215, 309, 401, 571, 609, 3993], "end": [176, 241, 362, 428, 468, 4237]}, "note": "The top's unstable mode needs atoms that are held here, so it isn't among these, and the top's zero-point term keeps a mode too many.", "zero_point_energy_to_add_eV": {"barrier": {"H": -0.132, "D": -0.093}, "reverse_barrier": {"H": 0.012, "D": 0.008}, "reaction_energy": {"H": -0.143, "D": -0.101}}}, "rates": {"about": "Estimates as (kT/h) exp(−barrier/kT), with any zero-point term above, and with no entropy or tunnelling. They are for atoms that already lie as at that end, so the supply of a reactant isn't in them. A barrier under 0.15 eV has none, nor has a path with no top between its ends, or an end that is held or that lies over a dip. The isotope ratio is from the harmonic partition functions of the modes above. An error of 0.1 eV is a factor of 18 at 125 °C, and of 6 at 400 °C.", "forward at 125 °C": {"log10_per_second": {"HSE06": -2.9, "HISS": -4.7, "r²SCAN": -10.6}, "rate_over_that_with_D_for_every_moving_H": 1.8}, "forward at 400 °C": {"log10_per_second": {"HSE06": 3.8, "HISS": 2.8, "r²SCAN": -0.8}, "rate_over_that_with_D_for_every_moving_H": 1.2}, "reverse at 125 °C": {"log10_per_second": {"r²SCAN": 10.5}, "rate_over_that_with_D_for_every_moving_H": 1.0}, "reverse at 400 °C": {"log10_per_second": {"r²SCAN": 11.7}, "rate_over_that_with_D_for_every_moving_H": 1.0}}, "electrons_in_HSE06": {"gap of amorphous InGaZnO₄, eV": 2.62, "start": {"iao_charges": {"H246": -0.28, "H247": 0.39, "Ga20": 0.89, "Ga6": 1.05, "Zn56": 1.51, "O113": -0.8}}, "top": {"iao_charges": {"H246": -0.03, "H247": 0.04, "Ga20": 1.04, "Ga6": 1.07, "Zn56": 1.52, "O113": -0.84}}, "end": {"iao_charges": {"H246": 0.0, "H247": 0.02, "Ga20": 1.04, "Ga6": 1.08, "Zn56": 1.51, "O113": -0.85}}}, "ends_in_HSE06": {"start": [{"atom": "H246", "bonds_angstrom": {"Ga20": 1.644, "Zn56": 1.937}, "bond_angles_degrees": [122.6]}, {"atom": "H247", "bonds_angstrom": {"O113": 0.963}}, {"atom": "Ga20", "bonds_angstrom": {"H246": 1.644, "O221": 1.803, "O111": 1.811, "O75": 1.829}, "bond_angles_degrees": [97.0, 102.4, 105.2, 114.3, 115.9, 121.3]}, {"atom": "Ga6", "bonds_angstrom": {"O126": 1.754, "O120": 1.815, "O224": 1.883, "O106": 1.982}, "bond_angles_degrees": [90.6, 105.1, 106.0, 111.2, 120.6, 123.0]}, {"atom": "Zn56", "bonds_angstrom": {"O76": 1.89, "H246": 1.937, "O233": 2.029, "O86": 2.112}, "bond_angles_degrees": [78.4, 97.7, 99.8, 123.1, 125.2, 128.9]}, {"atom": "O113", "bonds_angstrom": {"H247": 0.963, "Ga17": 1.948, "Zn58": 2.191, "In28": 2.22}, "bond_angles_degrees": [86.9, 96.4, 98.3, 115.8, 122.9, 135.7]}], "end": [{"atom": "H246", "bonds_angstrom": {"H247": 0.754}}, {"atom": "H247", "bonds_angstrom": {"H246": 0.754}}, {"atom": "Ga20", "bonds_angstrom": {"O221": 1.775, "O111": 1.805, "O75": 1.856, "O212": 1.92}, "bond_angles_degrees": [95.5, 97.4, 104.5, 112.5, 113.8, 128.0]}, {"atom": "Ga6", "bonds_angstrom": {"O126": 1.772, "O120": 1.824, "O113": 1.889, "O106": 2.007}, "bond_angles_degrees": [86.4, 95.1, 105.8, 106.8, 123.5, 141.7]}, {"atom": "Zn56", "bonds_angstrom": {"O76": 1.885, "O233": 1.945, "O86": 2.014}, "bond_angles_degrees": [106.5, 126.0, 126.8]}, {"atom": "O113", "bonds_angstrom": {"Ga17": 1.859, "Ga6": 1.889, "In28": 2.278}, "bond_angles_degrees": [86.2, 116.2, 137.1]}]}, "near_atoms_in_HSE06_angstrom": {"start": {"H247": [1.07, 0.25, 0.63], "H246": [-0.67, -1.13, -0.35], "O113": [1.32, 1.09, 1.02], "Zn56": [-2.01, -0.17, 0.67], "Ga6": [3.02, -1.67, 1.04], "O76": [-1.69, 1.51, 1.47], "O120": [1.48, -1.33, 1.94], "O126": [2.7, -2.61, -0.41], "O86": [-3.02, -0.48, -1.15], "Ga17": [2.09, 2.4, -0.19], "Zn58": [-0.12, 2.45, 1.97], "O233": [-1.98, -1.34, 2.33], "O202": [2.59, 1.0, -1.44], "Zn59": [-1.66, -0.2, -2.87], "O111": [0.14, -3.19, -2.24], "O221": [-0.64, -3.67, 0.69], "O77": [-2.27, 2.24, -1.11], "In28": [1.78, 0.36, 3.07], "Ga15": [1.38, 1.17, -2.92], "O191": [0.99, 2.94, -1.73], "Ga11": [-0.93, 3.01, -2.11], "Zn48": [1.85, -2.29, -2.32], "Ga20": [-0.87, -2.7, -0.81], "O183": [1.24, 3.61, 1.08], "O106": [4.28, -0.25, 0.47], "O180": [0.57, 1.83, 3.83], "Ga19": [4.05, -0.11, -1.47], "O75": [-2.52, -3.36, -1.26], "Ga5": [-3.88, -2.19, -1.47], "Si157": [-3.13, -0.69, 3.31], "O107": [3.69, -1.56, -2.53], "O224": [4.25, -2.28, 2.32], "O241": [3.66, 1.47, 3.06], "In32": [4.3, -3.48, -1.46], "O186": [-4.2, -0.06, 2.21], "O222": [1.86, -5.27, -0.37], "In23": [0.01, 5.33, 0.41], "O63": [0.68, -2.86, -5.1], "O96": [-5.01, -2.93, -2.73], "O212": [-1.05, 4.73, -1.28], "Zn44": [-5.18, -1.45, 1.42], "In29": [-4.9, -4.63, 1.06], "Zn52": [-2.69, -5.28, -1.36], "Zn60": [4.45, -2.08, -4.25], "In38": [-3.48, -1.48, -5.14], "O66": [3.02, -1.09, -5.67], "O98": [4.16, -4.88, 2.49], "In27": [2.76, -4.78, -4.9], "O73": [-2.53, 2.03, -6.92], "O238": [4.6, -3.83, -5.17], "In37": [1.27, 0.55, -8.19], "Zn45": [0.3, -3.86, -7.06], "O139": [-0.53, -0.62, -9.37], "Ga8": [-5.24, -4.04, -6.87], "Zn53": [-1.86, 1.87, -9.04], "O92": [-0.29, 2.46, -11.45]}, "top, those over 0.1 Å from the start": {"H247": [0.0, 0.0, 0.0], "H246": [-0.3, -0.57, -0.4], "O113": [1.64, 0.97, 0.96], "Zn56": [-2.06, -0.04, 0.73], "Ga6": [2.35, -0.88, 0.82], "O76": [-1.65, 1.66, 1.45], "O120": [1.25, -1.15, 2.24], "O126": [2.03, -2.08, -0.46], "O86": [-2.79, -0.41, -1.13], "Zn58": [-0.12, 2.67, 1.94], "O233": [-2.14, -1.23, 2.26], "O202": [2.75, 1.13, -1.56], "Zn59": [-1.54, -0.51, -2.95], "O111": [-0.46, -2.41, -2.4], "O221": [-0.51, -3.33, 0.7], "O77": [-2.19, 2.49, -1.14], "In28": [1.67, 0.63, 3.12], "Ga15": [1.59, 1.12, -3.03], "O191": [0.93, 3.09, -1.63], "Ga11": [-0.8, 2.73, -2.25], "Zn48": [1.66, -2.17, -2.39], "Ga20": [-1.03, -3.39, -1.0], "O183": [1.3, 3.71, 1.07], "O106": [4.16, -0.09, 0.49], "O180": [0.42, 2.08, 3.8], "Ga19": [4.17, -0.07, -1.42], "O75": [-2.88, -3.47, -0.92], "Ga5": [-3.93, -1.96, -1.51], "Si157": [-3.29, -0.7, 3.32], "O107": [3.94, -1.72, -2.16], "O224": [3.79, -2.48, 1.83], "O241": [3.59, 1.67, 3.11], "In32": [3.6, -3.44, -0.8], "O186": [-4.51, -0.16, 2.33], "O222": [2.12, -5.08, -0.17], "In23": [0.23, 5.61, 0.7], "O63": [0.95, -2.93, -4.97], "O96": [-4.27, -2.44, -3.22], "O212": [-0.7, 5.72, -1.22], "Zn44": [-5.63, -1.47, 1.48], "In29": [-4.36, -4.27, 0.53], "Zn52": [-2.58, -5.53, -1.52], "Zn60": [4.71, -2.08, -3.87], "In38": [-3.62, -1.55, -5.11], "O66": [3.11, -1.06, -5.93], "O98": [3.73, -4.95, 2.83], "In27": [2.65, -4.56, -4.75], "O73": [-2.58, 2.07, -6.66], "O238": [4.53, -3.79, -4.69], "In37": [1.41, 0.56, -8.09], "Zn45": [0.38, -4.04, -7.26], "O139": [-0.7, -0.65, -9.37], "Ga8": [-5.05, -4.12, -7.22], "Zn53": [-1.5, 1.46, -9.69], "O92": [-0.2, 2.22, -11.32]}, "end, those over 0.1 Å from the start": {"H247": [-0.15, 0.13, -0.21], "H246": [-0.28, -0.55, -0.51], "O113": [1.49, 1.15, 0.96], "Zn56": [-2.17, -0.01, 0.75], "Ga6": [2.14, -0.59, 0.62], "O76": [-1.69, 1.67, 1.45], "O120": [1.3, -1.08, 2.16], "O126": [1.94, -1.96, -0.49], "O86": [-2.82, -0.37, -1.11], "Zn58": [-0.11, 2.65, 1.89], "O233": [-2.17, -1.25, 2.25], "O202": [2.68, 1.1, -1.51], "Zn59": [-1.56, -0.49, -2.96], "O111": [-0.5, -2.36, -2.43], "O221": [-0.48, -3.26, 0.66], "O77": [-2.19, 2.53, -1.14], "In28": [1.68, 0.62, 3.17], "Ga15": [1.58, 1.11, -3.04], "O191": [0.92, 3.16, -1.63], "Ga11": [-0.8, 2.76, -2.25], "Zn48": [1.65, -2.17, -2.42], "Ga20": [-1.04, -3.35, -1.02], "O183": [1.28, 3.8, 1.07], "O106": [4.07, -0.05, 0.53], "O180": [0.4, 2.09, 3.78], "Ga19": [4.17, -0.04, -1.39], "O75": [-2.89, -3.45, -0.89], "Ga5": [-3.93, -1.95, -1.48], "Si157": [-3.33, -0.74, 3.32], "O107": [3.97, -1.71, -2.08], "O224": [3.91, -2.76, 1.73], "O241": [3.56, 1.68, 3.13], "In32": [3.55, -3.35, -0.65], "O186": [-4.55, -0.18, 2.35], "O222": [2.11, -5.0, -0.14], "In23": [0.21, 5.66, 0.71], "O63": [0.94, -2.91, -4.98], "O96": [-4.26, -2.41, -3.2], "O212": [-0.71, 5.77, -1.23], "Zn44": [-5.73, -1.45, 1.51], "In29": [-4.39, -4.23, 0.58], "Zn52": [-2.59, -5.49, -1.5], "Zn60": [4.73, -2.07, -3.8], "In38": [-3.65, -1.53, -5.11], "O66": [3.11, -1.04, -5.96], "O98": [3.66, -5.08, 2.95], "In27": [2.65, -4.52, -4.74], "O73": [-2.57, 2.07, -6.67], "O238": [4.53, -3.76, -4.67], "In37": [1.42, 0.57, -8.08], "Zn45": [0.39, -4.04, -7.27], "O139": [-0.71, -0.64, -9.37], "Ga8": [-5.04, -4.11, -7.23], "Zn53": [-1.49, 1.46, -9.68], "O92": [-0.18, 2.22, -11.32]}}, "other_routes_in_r²SCAN": ["Its top lies 0.04 eV over the given one's.", "Its top lies 0.02 eV over the given one's."], "run_times": ["r²SCAN relaxation in our DFT code (245 atoms): 64 s on 16 vCPUs (AMD EPYC).", "r²SCAN single point with a search for lower states in our DFT code, 4 runs (245 to 246 atoms): 119 to 283 s each on 16 vCPUs (AMD EPYC).", "sketches of the reaction's routes from a model of springs: 4 s on 2 vCPUs (AMD EPYC).", "searches for saddles and their ends with a learned potential, and not DFT (246 atoms): 42 s on one shared H100.", "r²SCAN single point in our DFT code, 4 runs (246 atoms): 62 to 73 s each on 16 vCPUs (AMD EPYC).", "r²SCAN relaxation of a reaction's end in our DFT code, 8 runs (246 atoms): 101 to 374 s each on 16 vCPUs (AMD EPYC, Intel Xeon).", "r²SCAN elastic band in our DFT code, 3 runs (246 atoms): 1,309 to 3,067 s each on 16 vCPUs (AMD EPYC, Intel Xeon).", "HSE06 relaxation in our DFT code (245 atoms): 499 s on 16 vCPUs (AMD EPYC).", "HSE06 single point with a search for lower states in our DFT code, 4 runs (245 to 246 atoms): 36 to 41 s each on one H200.", "HSE06 relaxation of a reaction's end in our DFT code, 2 runs (246 atoms): 20 to 39 s each on one H200.", "HSE06 elastic band in our DFT code (246 atoms): 134 s on one H200.", "HISS single point with a search for lower states in our DFT code, 4 runs (245 to 246 atoms): 61 to 81 s each on one H200.", "r²SCAN displacements of hydrogen in our DFT code, 3 runs (246 atoms): 405 to 505 s each on 16 vCPUs (AMD EPYC)."]}